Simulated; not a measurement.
{"material": "amorphous Ti₇₁Nb₉Te₂₀ oxide", "nominal_atomic_percent": {"Nb": 2.96, "O": 67.16, "Te": 6.57, "Ti": 23.32}, "how_its_cells_were_made": "The learned potential PET-MAD-S 1.6 cooled 6 melts of about 100 atoms (starting temperature 2900 to 3300 K) at 63 to 72 K/ps, with its pressure corrected to DFT's, to 45% of their starting temperature, and then to 300 K in a few ps. VASP, in r²SCAN+rVV10 without spin, then relaxed each glass's atoms and volume at 0 K. Springs kept the hot anions from pairing. So fast a quench leaves more disorder than a real glass has, and the composition may really crystallise or unmix.", "cells": 6, "density": {"method": "The volume that VASP's r²SCAN+rVV10 gave after the learned potential's quench.", "known_error": "It was 4% from the measured density (root mean square) in 45 oxide glasses and dense films.", "g_per_cm3": 4.24}, "thermal_conductivity": {"method": "Calculated by the harmonic theory of Allen and Feldman, in r²SCAN+rVV10 without spin, by our plane-wave PAW DFT code. That relaxed each cell's atoms again at its volume, to 0.003 eV/Å, and found its force constants by perturbation theory, at 500 eV and Γ. They were interpolated to 4×4×4 wavevectors, with the long-ranged forces of the Born charges. A mode's diffusivity sums its couplings to the others by the heat flux, and we gave that sum's delta function a Gaussian's standard deviation of 1.1 to 1.2 meV, which is four spacings of the lower half of the modes. The modes have Bose–Einstein statistics, and the structure is frozen at every temperature. Anharmonicity, the long free paths of sound waves, any electrons' heat and a film's interfaces are left out.", "known_error": "It usually reads low, and it failed its check on films. For about 55 bulk oxide glasses at room temperature, it gave a median 0.8 of the measured value, and 0.65 to 1.1 for eight in ten. About a quarter of those were measured as diffusivities, which we multiplied by our own heat capacities. For 19 oxide and nitride films the median was 0.8 too, but that range was 0.5 to 1.6, and it predicted the changes between one laboratory's films no better than assuming none. In–Zn and In–Ga–Zn oxides read 0.45 to 0.75, and no oxide of Hf or Zr could be checked. Other temperatures are nearly unchecked, and the cold values can be much lower still, as Si₃N₄'s was at 100 K.", "numerical_tests": "In tests on three to fourteen oxide cells each, other k-points, a higher cutoff or HSE06 moved the value at 300 K by under 2%. Twice the atoms moved Al₂O₃'s by 2%, and SiO₂'s by −1 ± 8%. VASP's force constants, with our own sum, agreed within 3% in two cells.", "cautions": ["Some of these results are doubtful; see the notes after them."], "at_300_k_w_per_m_k": 0.906, "its_standard_error_over_the_cells": 0.03, "by_cell_at_300_k_w_per_m_k": {"1": 0.839, "2": 0.898, "3": 0.855, "4": 0.88, "5": 0.954, "6": 1.01}, "thermal_diffusivity_at_300_k_mm2_per_s": 0.384, "by_temperature_w_per_m_k": {"100 K": 0.429, "150 K": 0.61, "200 K": 0.741, "250 K": 0.837, "300 K": 0.906, "400 K": 0.996, "500 K": 1.05, "600 K": 1.08}, "notes_on_the_results": {"cautions": ["In cell 6, some interpolated modes away from Γ are imaginary, and are left out."]}}, "minimum_thermal_conductivity": {"method": "Cahill and Pohl's formula, for comparison, with the speeds of sound from Voigt's averages of VASP's r²SCAN+rVV10 elastic constants. For those a learned potential proposed how the ions follow a strain.", "known_error": "For about 75 oxides and nitrides, the value at 300 K was a median 1.0 times the measured one, and 0.7 to 1.6 for eight in ten. Such cells' Young's moduli average about a fifth under the measured ones, so the speeds are probably a tenth low.", "longitudinal_and_transverse_speeds_km_per_s": [5.15, 2.83], "at_300_k_w_per_m_k": 0.97, "at_high_temperature_w_per_m_k": 1.1}, "thermodynamics": {"method": "Our harmonic sums over the same r²SCAN+rVV10 modes of our DFT code, at constant volume.", "known_error": "They weren't checked against measurements. They leave out anharmonicity, expansion, the glass transition and the configurational entropy.", "heat_capacity_j_per_g_k": {"100 K": 0.219, "150 K": 0.338, "200 K": 0.433, "250 K": 0.504, "300 K": 0.557, "400 K": 0.626, "500 K": 0.666, "600 K": 0.69}, "vibrational_entropy_at_300_k_j_per_k_and_mole_of_atoms": 18.7, "zero_point_energy_mev_per_atom": 72.1}, "vibrations": {"method": "Our sums over the same harmonic r²SCAN+rVV10 modes and Allen–Feldman diffusivities of our DFT code, with the cells pooled. A participation ratio is 1 where all atoms share a mode's energy equally.", "known_error": "They weren't checked against measurements. In four cells of various glasses, VASP's wavenumbers agreed within about 5 cm⁻¹ (root mean square). So small a cell describes the lowest band poorly, and overstates a localised mode's participation ratio.", "columns": ["per cent of the modes", "their mean diffusivity in mm²/s", "per cent of the conductivity at 300 K", "their mean participation ratio at Γ", "per cent of the infrared intensity at Γ, by the Born charges of every cell"], "by_wavenumber_per_cm": {"0 to 50": [1.5, 0.924, 5.0, 0.19, 0.1], "50 to 100": [6.3, 0.545, 12.0, 0.27, 0.8], "100 to 150": [7.8, 0.46, 12.3, 0.39, 1.7], "150 to 200": [8.6, 0.428, 12.3, 0.46, 3.1], "200 to 250": [9.1, 0.408, 11.9, 0.47, 5.2], "250 to 300": [8.8, 0.382, 10.3, 0.45, 7.3], "300 to 350": [7.7, 0.35, 7.8, 0.45, 8.9], "350 to 400": [7.2, 0.319, 6.2, 0.41, 7.7], "400 to 450": [6.5, 0.28, 4.6, 0.37, 8.9], "450 to 500": [6.6, 0.271, 4.2, 0.36, 11.0], "500 to 550": [5.6, 0.274, 3.3, 0.32, 10.8], "550 to 600": [4.8, 0.273, 2.5, 0.3, 9.0], "600 to 650": [4.9, 0.252, 2.2, 0.28, 9.7], "650 to 700": [3.5, 0.243, 1.3, 0.26, 6.3], "700 to 750": [2.1, 0.332, 1.0, 0.28, 2.3], "750 to 800": [2.8, 0.371, 1.3, 0.27, 2.9], "800 to 850": [2.8, 0.345, 1.1, 0.24, 1.9], "850 to 900": [2.2, 0.277, 0.6, 0.18, 1.5], "900 to 950": [1.0, 0.214, 0.2, 0.11, 0.6], "950 to 1000": [0.3, 0.108, 0.0, 0.05, 0.2]}}, "dielectric_response": {"method": "Perturbation theory in r²SCAN+rVV10 by our DFT code, on a shifted 2×2×2 mesh, with the ions' part from the harmonic modes at Γ. One soft mode can dominate that part in a cell, so these are medians over every cell.", "known_error": "These weren't themselves checked against measurements. In 356 oxide cells both constants were a median 2% above those of a method in VASP, whose static constant erred by about 25% against measured oxides. That one was 1.6 to 1.8 times too high for five of nine films with much La or Zr, and only 0.4 to 0.6 of the four highest measured constants, those of Nb₂O₅, SrTa₂O₆, LaLuO₃ and a bismuth borate.", "electronic_dielectric_constant": 5.02, "static_dielectric_constant": 25.5, "mean_born_charges_e": {"Nb": 6.34, "O": -2.55, "Te": 4.67, "Ti": 5.24}}, "run_times": ["r²SCAN+rVV10 relaxation, perturbation theory with a field and Allen–Feldman sums in our DFT code, 6 runs (97 to 101 atoms): 570 to 634 s each on 16 vCPUs (AMD EPYC)."]}